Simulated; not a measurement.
{"formula": "YMoB4", "space_group": "Pbam", "property": "point defect", "of": {"defect": "Y vacancy"}, "method": {"name": "r²SCAN supercell at one k-point, searched from several starting structures in PBEsol, corrected for its size, and set against HSE06's band edges", "program": "VASP 6.6.1, with our DFT code for the band edges and the permittivity, and pydefect 0.10.1 for the correction"}, "notes": ["Charges from +3 to −3 were calculated, in a supercell of 96 atoms whose images lie 9.4 Å apart. There, at one mean-value k-point, away from Γ, VASP relaxed 15 defect structures with PBEsol, and then, with r²SCAN, the best at each charge that the defect held. A relaxation stops, often at its first step in the second functional, once it is predicted to gain under 4 meV more in the first or 8 meV in the second, and that gain is counted. One that runs out of steps may have up to 50 meV left. The size correction (after Kumagai and Oba) uses a static permittivity of 29 to 34 by axis, from our DFT code's perturbation theory with r²SCAN. That functional gives this crystal a direct gap of only 0.46 eV, so the permittivity is a rough one, from a coarse k-mesh that avoids the points of high symmetry.", "Aligned by the mean electrostatic potential, HSE06's valence-band top lies 0.25 eV below r²SCAN's, and its conduction-band bottom 0.04 eV below r²SCAN's, whose gap is 0.32 eV with the supercell's settings. Unless it is said below, a deep level stays put while those edges move, so its depth changes by that edge's shift.", "The remaining notes are on the crystal's structure and ground state.", "In an intermetallic compound, boride, carbide or silicide of a transition metal, the gap in r²SCAN can be too wide as well as too narrow."], "caution": "Some of these results are doubtful; see the notes after them.", "values": {"host_band_gap_eV": 0.53, "stable_charges": [-1, -2, -3], "further_charges_may_be_stable": true, "transition_levels": [{"charges": "-1/-2", "above_valence_band_eV": null, "below_conduction_band_eV": null}, {"charges": "-2/-3", "above_valence_band_eV": 0.49, "below_conduction_band_eV": 0.03}], "formation_energy_with_fermi_level_at_valence_band_top_eV": {"-1": null, "-2": 4.92, "-3": 5.41}, "formation_energy_with_fermi_level_in_mid_gap_eV": 4.39, "growth_for_these_energies": {"favours_the_defect": "most", "chemical_potentials_from_elements_at_0_K_eV": {"Y": -2.05}, "in_equilibrium_with": ["solid YB₄ from the Materials Project", "solid YMo₃B₇ from the Materials Project"]}, "opposite_growth": {"chemical_potentials_from_elements_at_0_K_eV": {"Y": -0.34}, "in_equilibrium_with": ["solid YMoB₃ (structure by analogy)", "solid Y₂B₅ (structure by analogy)"], "adds_to_formation_energy_eV": 1.71}, "unpaired_electrons": {"-2": 1, "-3": 0}}, "structure": {"cell": {"a": 6.024, "b": 11.638, "c": 3.623}, "sites": [["Y", "4g", 0.1272, 0.1496, 0], ["Mo", "4g", 0.1285, 0.417, 0], ["B", "4h", 0.0241, 0.6933, 0.5], ["B", "4h", 0.1138, 0.5473, 0.5], ["B", "4h", 0.1339, 0.9682, 0.5], ["B", "4h", 0.2141, 0.8142, 0.5]], "relaxed_in": "r²SCAN", "starting_structure": "a measured one from the Crystallography Open Database"}, "ground_state": {"method": "r²SCAN", "program": "our DFT code", "energy_above_hull_meV_per_atom": 0, "magnetic_order": "none"}, "notes_on_the_results": {"notes": ["The level (−1/−2) isn't given: a further hole may well be held like the one before it, but this method can't show how deeply. It isn't known whether the defect can turn positive.", "At a charge of −2, with one unpaired electron and 63% of the atoms' spin on two Mo, its 14 nearest B (at first 2.67 to 2.82 Å away) move by under 0.05 Å on average, and its 4 nearest Mo (at first 3.08 to 3.12 Å away) move about 0.05 Å inwards. At a charge of −3, its 14 nearest B (at first 2.67 to 2.82 Å away) move by under 0.05 Å on average, and its 4 nearest Mo (at first 3.08 to 3.12 Å away) move by under 0.05 Å on average.", "That near the conduction-band bottom, and at so high a charge, (−2/−3) may not lie in the gap at all, given the error of the correction for the cell's size.", "These further numbers aren't settled. By r²SCAN's own states, at +1, 0, −1, −2 and −3, (0/−1) lies 0.45 eV inside the valence band, and (−1/−2) lies 0.11 eV inside the valence band. A carrier in a wide orbital is counted from its band edge there, and moves with it from r²SCAN to HSE06. The energy of so spread a hole depends on the cell. At its one k-point, the perfect crystal's highest filled level lies 0.40 eV below the valence-band top.", "Whether a charge more positive than −1 is stable isn't known, since that turns on an energy that this method can't give.", "These numbers aren't settled, and are only for information. With the Fermi level at the valence-band top, the formation energy came out at 4.89 eV or less at a charge of 0 and 4.89 eV or less at −1. A bound isn't a run's energy, but that of the next charge with a weakly bound carrier added."], "on_the_method": {"known_error": "This sort of defect wasn't checked systematically, but donors' levels deeper than 0.1 eV were 0.4 eV from measured ones on average, and anion vacancies' 0.6 eV; formation energies were 0.5 eV off for Schottky and Frenkel pairs, nearly all in halides, and a like calculation of neutral oxygen vacancies was 0.8 eV off."}}, "run_times": {"this_property": ["Our DFT code, r²SCAN single point (24 atoms, 32 k-points): 6 s on 4 vCPUs (AMD EPYC 9R45).", "Our DFT code, HSE06 single point with band energies (24 atoms, 64 k-points, bands at 6 k-points): 3.3 min on 16 vCPUs (Intel Xeon).", "Our DFT code, r²SCAN single point with band energies (24 atoms, 72 k-points, bands at 4 k-points): 10 s on 4 vCPUs (AMD EPYC).", "Our DFT code, r²SCAN DFPT permittivity and Born charges with their ground state (24 atoms, 30 k-points): 3.0 min on 16 vCPUs (Intel Xeon).", "Our DFT code, r²SCAN DFPT Γ-point phonons with their ground state (24 atoms, 30 k-points): 32 min on 16 vCPUs (Intel Xeon).", "pydefect, finite-size charge corrections, 18 runs: 2 to 4 s each on 4 vCPUs, summing to 51 s.", "Its runs, timed or not, include those on the perfect crystal, and any on an element, but not those behind its hull of competing phases."]}}